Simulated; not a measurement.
{"formula": "AuAmBr6", "space_group": "C2/m", "property": "Mössbauer parameters", "of": {"nucleus": "197Au"}, "method": {"name": "r²SCAN+rVV10", "program": "dft", "known_error": "Those of linear gold(I) were 11 to 38% too small, and those of square-planar gold(III) up to 1.9 mm/s off, most of all where the measured one is near zero. These runs use the DFT code's usual PAW data, as the ground state did."}, "notes": ["The hyperfine field rests on the calculated magnetic order, leaves out its orbital and dipolar parts, which can be as large, and isn't given as a value. It has hardly been tested at this nucleus, and may be several times off.", "Spin–orbit coupling is left out, which can move the gradients at and beside Au and Am. In our tests it moved some heavy elements' by next to nothing, and Bi's in Bi₂Se₃ by over half.", "The gradients are those of the magnetic state, whose order, uneven filling of the orbitals or slight distortion can give a site a gradient or an asymmetry that the structure's symmetry forbids.", "The remaining notes are on the crystal's structure and ground state.", "Nearly all the compounds of Am from which the hull is built are copies of like elements' compounds, so a missing competing phase is likelier than usual.", "A partly filled 5f shell has several states in r²SCAN, and a calculation can end in one that is up to 0.1 eV per atom above the lowest, with another gap and another ranking of the magnetic orders. In our tests against measurement, r²SCAN bound trivalent americium too weakly, by about 0.8 eV for each Am atom, and tetravalent by 0.4. So it can make americium divalent where it really isn't.", "The ground state's moments on americium are the spins alone, without the orbital moments that spin–orbit coupling brings. In trivalent americium, the usual kind, the orbital moment cancels the spin, so americium may really have no moment.", "r²SCAN puts the filled 5f levels of americium too high and the empty ones too low, so the real gap may be much wider than r²SCAN's, as it was by 1.5 to 2 eV in our tests of three dioxides.", "The ground state's two gaps alone don't show whether spin–orbit coupling has inverted the bands.", "With spin–orbit coupling a gap in r²SCAN+rVV10 is usually too narrow, unless the bands are inverted, so it needn't be nearer the real one than the gap without.", "r²SCAN+rVV10 can choose the wrong magnetic order, or give one to a crystal that really has none."], "caution": "The crystal's structure or ground state is in some doubt; see the notes after the results.", "structure": {"cell": {"a": 7.167, "b": 10.725, "c": 7.243, "beta": 113}, "sites": [["Au", "2a", 0, 0, 0], ["Am", "2d", 0, 0.5, 0.5], ["Br", "4i", 0.2729, 0, 0.7273], ["Br", "8j", 0.2029, 0.1711, 0.2192]], "relaxed_in": "r²SCAN+rVV10", "starting_structure": "a guess, made by putting other elements into a known structure and scaling its cell"}, "values": {"sites": {"Au": {"isomer_shift_mm_per_s": null, "quadrupole_splitting_mm_per_s": -0.92, "Vzz_1e21_V_per_m2": -8.33, "asymmetry": 0.5, "Vzz_axis": "at 89° to its shortest bond (to Br)", "contact_hyperfine_field_T": null}}}, "ground_state": {"method": "r²SCAN+rVV10", "program": "dft", "energy_above_hull_meV_per_atom": 78, "magnetic_order": "antiferromagnetic"}, "notes_on_the_results": {"notes": ["The parameters are for atoms at rest. Velocities are for the γ ray of 77.3 keV. The splitting has the sign of eQVzz, for the ground level's tabulated quadrupole moment Q of +547 mb (Stone, IAEA, INDC(NDS)-0833, 2021).", "At Au the isomer shift comes out as −0.60 mm/s.", "At Au the calculation gives a contact hyperfine field of zero.", "By Löwdin's projections in the DFT code, Au's d orbitals hold 9.39 electrons, and dxy + dx²−y² − (dxz + dyz)/2 − dz² is −0.48, with z along the axis of Vzz. These counts move charge from anions to cations, so they compare only between sites with like neighbours, and to about 0.03 electron. A positive imbalance makes Vzz more positive, but uneven p orbitals, which aren't counted, often outweigh it.", "The isomer shift is against a source in Pt, from the density at the nucleus by a straight line that is fitted to the measured shifts of 12 sites. It misses those by nearly a fifth of their range, so the shift isn't given as a value.", "The remaining notes are on the crystal's structure and ground state.", "The crystal's relaxation moved far from the starting structure."]}, "run_times": {"this_property": ["r²SCAN+rVV10 single point with electric field gradients (16 atoms, 96 k-points, spin-polarised): 3.9 min on 4 vCPUs (Intel Xeon).", "r²SCAN+rVV10 single point (16 atoms, 96 k-points, spin-polarised): 88 s on 16 vCPUs (Intel Xeon).", "Together these used 39 vCPU-minutes."]}}